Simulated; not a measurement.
{"formula": "AgIn5Te8", "space_group": "P-42m", "property": "Seebeck coefficient against doping and temperature", "of": {"carriers": "electrons"}, "method": {"name": "Boltzmann equation at a constant relaxation time, on HSE06's bands with spin–orbit coupling, as our own script fitted them to its levels and r²SCAN's", "program": "The DFT code and BoltzTraP2 26.3.1", "known_error": "In our tests on 16 doped crystals with gaps under 1 eV in r²SCAN, it missed 66 measured coefficients by 20 μV/K in the median, and nine in ten by under 70. Our checks add no k-points between the lines that a note describes, so a value can occasionally be off by several times what they show, above all where many bands cross near an edge, as in a supercell."}, "notes": ["Each mass is that of one parabolic band with as many electrons and the same conductivity or Seebeck coefficient. Those are of the electrons alone, and count the undoped crystal's own among them.", "The values without an axis are for grains of all orientations side by side.", "While one sign of carrier conducts, the coefficient depends on how the relaxation time changes with energy, and not on its length. The second set of values has scattering in proportion to the density of states, which in doped crystals missed measurements by more, nearly always falling short, and sometimes had the wrong sign.", "Doping only moves the Fermi level in the static crystal's bands, which is crude at 10²¹ per cm³. Phonon drag and polarons are left out, and whether the crystal can be so doped or so heated isn't calculated.", "The remaining notes are on the crystal's structure and ground state.", "r²SCAN+rVV10 puts Cu's and Ag's filled d levels too high, so such a compound's gap is typically 0.6 to 1.1 eV too narrow, and can close.", "With spin–orbit coupling a gap in r²SCAN+rVV10 is usually too narrow, so it needn't be nearer the real one than the gap without."], "caution": "Some of these results are doubtful; see the notes after them.", "structure": {"cell": {"a": 6.23, "c": 12.595}, "sites": [["Ag", "1a", 0, 0, 0], ["In", "1b", 0.5, 0.5, 0.5], ["In", "4m", 0, 0.5, 0.244], ["Te", "4n", 0.2232, 0.2232, 0.3877], ["Te", "4n", 0.2727, 0.2727, 0.8883]], "relaxed_in": "r²SCAN+rVV10", "starting_structure": "a calculated one from the Materials Project"}, "values": {"net_doping_per_cm3": [1e+18, 1e+19, 1e+20, 1e+21], "seebeck_coefficient_microvolt_per_K": {"300 K": [-237, -110, -59, null], "600 K": [-385, -220, -118, null], "900 K": [-491, -313, -174, null]}, "seebeck_coefficient_with_scattering_by_density_of_states_microvolt_per_K": {"300 K": [-174, -17, -12, null], "600 K": [-267, -90, -13, null], "900 K": [-346, -160, -33, null]}, "seebeck_coefficient_by_axis_microvolt_per_K": {"a": {"300 K": [-237, -108, -60, null], "600 K": [-384, -219, -121, null], "900 K": [-492, -315, -179, null]}, "c": {"300 K": [-238, -115, -57, null], "600 K": [-389, -223, -111, null], "900 K": [-489, -307, -160, null]}}, "conductivity_over_relaxation_time_1e18_per_ohm_m_s": {"300 K": [0.21, 1.7, 11, null], "600 K": [0.16, 1.4, 10, null], "900 K": [0.12, 1.2, 9.2, null]}, "conductivity_over_relaxation_time_by_axis_1e18_per_ohm_m_s": {"a": {"300 K": [0.23, 1.9, 12, null], "600 K": [0.17, 1.6, 11, null], "900 K": [0.13, 1.3, 10, null]}, "c": {"300 K": [0.17, 1.4, 9.8, null], "600 K": [0.13, 1.2, 8.8, null], "900 K": [0.1, 0.95, 7.5, null]}}, "undoped_seebeck_coefficient_microvolt_per_K": {"600 K": -511, "900 K": -380}, "undoped_seebeck_coefficient_with_scattering_by_density_of_states_microvolt_per_K": {"600 K": -726, "900 K": -488}, "undoped_seebeck_coefficient_by_axis_microvolt_per_K": {"a": {"600 K": -474, "900 K": -340}, "c": {"600 K": -617, "900 K": -499}}, "undoped_conductivity_over_relaxation_time_1e18_per_ohm_m_s": {"600 K": 0.00042, "900 K": 0.018}, "undoped_conductivity_over_relaxation_time_by_axis_1e18_per_ohm_m_s": {"a": {"600 K": 0.00047, "900 K": 0.02}, "c": {"600 K": 0.00033, "900 K": 0.014}}, "undoped_carriers_of_each_sign_per_cm3": {"600 K": 2100000000000000.0, "900 K": 1.2e+17}, "fermi_level_above_the_conduction_band_bottom_eV": {"300 K": [0.0, 0.11, 0.28, null], "600 K": [-0.08, 0.06, 0.25, null], "900 K": [-0.2, -0.02, 0.2, null]}, "conductivity_mass_in_electron_masses": {"300 K": [0.14, 0.17, 0.25, null], "600 K": [0.18, 0.2, 0.27, null], "900 K": [0.23, 0.24, 0.31, null]}, "seebeck_mass_in_electron_masses": {"300 K": [0.13, 0.19, 0.44, null], "600 K": [0.22, 0.27, 0.48, null], "900 K": [0.34, 0.38, 0.55, null]}, "highest_power_factor_over_relaxation_time_1e10_W_per_m_K2_s": {"300 K": 6.6, "600 K": 23, "900 K": 42}, "doping_at_that_power_factor_per_cm3": {"300 K": 7e+20, "600 K": 8e+20, "900 K": 8e+20}, "seebeck_coefficient_at_that_power_factor_microvolt_per_K": {"300 K": -38, "600 K": -70, "900 K": -95}, "with_a_coefficient_of_at_least_100_microvolt_per_K": {"highest_power_factor_over_relaxation_time_1e10_W_per_m_K2_s": {"300 K": 2.5, "600 K": 16, "900 K": 42}, "doping_at_that_power_factor_per_cm3": {"300 K": 2e+19, "600 K": 2e+20, "900 K": 7e+20}, "seebeck_coefficient_at_that_power_factor_microvolt_per_K": {"300 K": -100, "600 K": -100, "900 K": -100}}, "gap_of_these_bands_eV": 0.9}, "ground_state": {"method": "r²SCAN+rVV10", "program": "dft", "energy_above_hull_meV_per_atom": 0, "magnetic_order": "none"}, "notes_on_the_results": {"notes": ["The bands are r²SCAN's, corrected by a fit to HSE06's own levels at 34 k-points. Near the edges the fit misses a point that is left out of it by about 4 meV, on average.", "The bands have a gap of 0.90 eV, against a gap of 0.58 eV in r²SCAN with spin–orbit coupling. HSE06 was made self-consistent on a thin k-mesh, which can widen a narrow gap by about 0.05 eV.", "The sums count the calculated bands' states within 1.2 eV of the band edges, with BoltzTraP2's limit on the Fermi function's argument (fd._FD_XMAX) set to 60. For the second set, our script finds the mean squared velocity at each energy in bins of 0.005 meV, on up to eight randomly shifted k-meshes.", "BoltzTraP2 interpolated the bands from 419 k-points that symmetry leaves distinct, and misses further points near the edges by about 2 meV. The crystal's lattice planes lie up to 12.6 Å apart, so each k-point near a band edge was put on a line of 16 across the zone, at right angles to those planes. As a check, the sums were repeated with lines of half as many, and with a Fourier series that is smoother from one line to the next, each time with other random shifts. That changes the given tables of Seebeck coefficients and conductivities by 1% or less, with a coefficient's size taken as at least 86 μV/K and at most 500.", "The undoped values hang on the gap, and the coefficient above all on the assumption that electrons and holes have the same relaxation time. At 600 K they hold only for a perfect crystal, since a real one's defects can outnumber so few carriers. At 300 K so few carriers cross the gap that they aren't given.", "A null Seebeck coefficient at one doping is where the Fermi level would lie over 0.5 eV beyond the gap, which wasn't calculated.", "The highest power factor is sought among the dopings of 10¹⁷ to 10²¹ per cm³ that give the coefficient the carriers' own sign, and leave the Fermi level within 0.5 eV of the gap. At 300 and 600 K it is still rising at one of those limits. At 300, 600 and 900 K its coefficient is under 100 μV/K in size, so the carriers' own conduction of heat would leave a poor thermoelectric."]}, "run_times": {"this_property": ["r²SCAN single point, 2 runs (14 atoms): 14 s (18 k-points) and 28 s (72 k-points) on 4 vCPUs (AMD EPYC).", "r²SCAN single point with band energies, 2 runs (14 atoms, 72 k-points): 17 s (bands at 24 k-points) and 23 s (bands at 45 k-points) on 16 vCPUs (AMD EPYC).", "r²SCAN+SOC single point with band energies, 8 runs (14 atoms, 75 k-points): from 24 s (bands at 2 k-points) to 90 s (bands at 70 k-points) on 16 vCPUs (AMD EPYC), summing to 6.0 min.", "Gaussian-process model of a hybrid's correction to the bands, 3 runs: 1 to 2 s each on 4 vCPUs (AMD EPYC), summing to 4 s.", "HSE06+SOC single point with band energies, 4 runs (14 atoms, 8 k-points, light settings): from 1.9 min (bands at 6 k-points) to 2.9 min (bands at 9 k-points) on 32 vCPUs (AMD EPYC), summing to 9.5 min.", "r²SCAN+SOC single point with band energies, 5 runs (14 atoms, 75 k-points): from 92 s to 7.4 min (both of those: bands at 62 k-points) on 16 vCPUs (Intel Xeon), summing to 21 min.", "BoltzTraP2, band interpolation and Boltzmann transport, 3 runs (14 atoms, 18 bands): from 20 s to 24 s (both of those: 419 irreducible k-points) on 4 vCPUs (AMD EPYC), summing to 65 s.", "Together these used 13 vCPU-hours."]}}